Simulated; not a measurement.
{"formula": "MnNiRh6", "space_group": "P4/mmm", "property": "orbital make-up of the electronic states", "method": {"name": "r²SCAN, with Löwdin's projections of the states", "program": "our DFT code", "known_error": "In our tests on 61 crystals, our DFT code and VASP agreed within 0.05 eV on a centre and 1 point on a share nine times in ten, but another choice of orbitals often changes a share by 10 to 60% of itself, and typically moves a centre by 0.1 eV, or by 0.3 for an early metal's d and 0.7 for a metal's p."}, "notes": ["Our DFT code projects the states on free atoms' orbitals, made orthogonal by Löwdin's method, and our own script averages over energy, so counts and shares are approximate.", "A shell's centre is the mean energy of the middle 80% of its filled states, over all its element's atoms, and its marks are the means around their 10% and 90% points. Its count includes its share of the bonds, so a formally empty shell has one too.", "Energies are from the Fermi level, and states are counted down to −12 eV. A shell may have gaps between its marks, so its centre is a mean and needn't be a level. Weight in a distant band can pull a mark far out, and the centre too.", "Densities of states are of both spins, and are converged to about 5%, except beside narrow peaks and in dips. Those at the Fermi level are averaged over about 0.1 eV, so beside a steep edge they take in its tail.", "The rest of the states lies in shells that aren't named, such as most elements' outer s, or in no orbital, as between the atoms. Most metals' empty p shells aren't projected on, so their neighbours' counts and shares take in part of that weight.", "The remaining notes are on the crystal's structure and ground state.", "r²SCAN can give a metal moments that are too large, or that the real one lacks, and can choose the wrong order."], "values": {"filled_shells": {"Mn 3d": {"electrons_per_atom": 5.5, "centre_eV": -3.02, "lower_mark_eV": -5.1, "upper_mark_eV": -1.0}, "Ni 3d": {"electrons_per_atom": 8.7, "centre_eV": -2.29, "lower_mark_eV": -4.4, "upper_mark_eV": -0.7}, "Rh 4d": {"electrons_per_atom": 8.2, "centre_eV": -2.95, "lower_mark_eV": -5.2, "upper_mark_eV": -0.6}}, "states_at_the_fermi_level_per_eV_per_atom": 1.2, "mean_states_per_eV_per_atom_in_ranges_from_the_fermi_level": {"−1.5 to 0 eV": 1.42, "−0.3 to 0 eV": 1.07, "0 to 0.3 eV": 1.26, "0 to 1.5 eV": 0.9}, "shares_at_the_fermi_level_percent": {"Rh 4d": 77, "Ni 3d": 12, "Mn 3d": 5, "the rest": 6}, "states_at_the_fermi_level_per_eV_per_atom_of_its_element": {"Mn 3d": 0.52, "Ni 3d": 1.1, "Rh 4d": 1.23}}, "structure": {"cell": {"a": 5.334, "c": 3.765}, "sites": [["Mn", "1a", 0, 0, 0], ["Ni", "1c", 0.5, 0.5, 0], ["Rh", "2f", 0, 0.5, 0], ["Rh", "4k", 0.2528, 0.2528, 0.5]], "relaxed_in": "r²SCAN", "starting_structure": "a calculated one from the Alexandria database"}, "ground_state": {"method": "r²SCAN", "program": "our DFT code", "energy_above_hull_meV_per_atom": 36, "magnetic_order": "antiferromagnetic"}, "notes_on_the_results": {"notes": ["Within 1.5 eV of the Fermi level the density of states, per eV and atom and averaged over about 0.1 eV, is highest (1.70) at −1.45 eV. Within 1.5 eV of the Fermi level it is lowest (0.40) at the upper end of that range."]}, "run_times": {"this_property": ["Our DFT code, r²SCAN single point with density of states (16 atoms, 245 k-points, 1,296-point k-mesh for the density of states, spin-polarised): 50 s on 16 vCPUs (AMD EPYC)."]}}